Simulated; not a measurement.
{"formula": "Ag3(CO3)2", "space_group": "P-1", "property": "altermagnetism and spin splitting", "method": {"name": "r²SCAN+rVV10", "program": "dft", "known_error": "Its classing of a given order agreed with a second analysis for all 137 antiferromagnets in our tests, so it is as sure as the calculated order and structure."}, "notes": ["These values belong to the calculated collinear order, which may well not be the real one, and another order would have others.", "The remaining notes are on the crystal's structure and ground state.", "r²SCAN+rVV10 can choose the wrong magnetic order, or give one to a crystal that really has none."], "caution": "The crystal's structure or ground state is in some doubt; see the notes after the results.", "structure": {"cell": {"a": 3.223, "b": 4.593, "c": 9.39, "alpha": 92.77, "beta": 92.88, "gamma": 91.78}, "sites": [["Ag", "1a", 0, 0, 0], ["Ag", "2i", 0.2348, 0.2025, 0.5798], ["C", "2i", 0.2039, 0.2629, 0.2465], ["O", "2i", 0.0063, 0.01, 0.2386], ["O", "2i", 0.293, 0.3714, 0.1301], ["O", "2i", 0.3039, 0.3918, 0.3683]], "relaxed_in": "r²SCAN+rVV10", "starting_structure": "a calculated one from the Alexandria database"}, "values": {"is_altermagnet": false, "largest_spin_moment_within_a_sphere_μB": 0.3}, "ground_state": {"method": "r²SCAN+rVV10", "program": "dft", "energy_above_hull_meV_per_atom": 25, "magnetic_order": "antiferromagnetic"}, "notes_on_the_results": {"notes": ["In the calculated order, spins are parallel out to 3.22 Å, and opposed in all of the Ag1–Ag1 pairs at 4.59 Å and in all at 5.53 Å. An element's sites are numbered as they come in the structure. The real crystal's pattern can be another.", "It isn't an altermagnet, since a translation takes one spin's atoms to the other's, which makes the two spins' bands the same at every k-point. None of the orders that were searched is one.", "The remaining notes are on the crystal's structure and ground state.", "The crystal's relaxation began in space group C2/m with 11 atoms in the primitive cell, and didn't keep that symmetry.", "Against the structure on which the magnetic orders were first compared, the lowest one's relaxation strains the crystal by up to 24.7% and shifts atoms by up to 0.90 Å.", "In r²SCAN+rVV10, a gap as narrow as this crystal's is often half the real one, or less."]}}